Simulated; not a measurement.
{"formula": "C16H19BrO3", "space_group": "P-1", "property": "orbital make-up of the electronic states", "method": {"name": "r²SCAN+rVV10, with Löwdin's projections of the states", "program": "our DFT code", "known_error": "In our tests on 61 crystals, our DFT code and VASP agreed within 0.05 eV on a centre and 1 point on a share nine times in ten, but another choice of orbitals often changes a share by 10 to 60% of itself, and typically moves a centre by 0.1 eV, or by 0.3 for an early metal's d and 0.7 for a metal's p."}, "notes": ["Our DFT code projects the states on free atoms' orbitals, made orthogonal by Löwdin's method, and our own script averages over energy, so counts and shares are approximate.", "A shell's centre is the mean energy of the middle 80% of its filled states, over all its element's atoms, and its marks are the means around their 10% and 90% points. Its count includes its share of the bonds, so a formally empty shell has one too.", "What a shell has below the lowest energy that is counted, as in the 2s bands of N, O and F, is left out, so its count can be short.", "Energies are from the valence-band top, and states are counted down to −12 eV. A shell may have gaps between its marks, so its centre is a mean and needn't be a level. Weight in a distant band can pull a mark far out, and the centre too.", "The shares of the highest filled and the lowest empty state are means over any states that are degenerate with them. Those within 0.3 eV can differ, since a flatter band nearby can outweigh that state.", "The rest of the states lies in shells that aren't named, such as most elements' outer s, or in no orbital, as between the atoms.", "These states are calculated without spin–orbit coupling, which would split Br 4p.", "The remaining notes are on the crystal's structure and ground state.", "In a crystal of molecules, the gap in r²SCAN+rVV10 was typically 35 to 45% narrower than by G₀W₀ in our tests."], "structure": {"cell": {"a": 8.588, "b": 9.212, "c": 10.407, "alpha": 108.81, "beta": 97.42, "gamma": 110.84}, "sites": [["C", "2i", 0.0347, 0.0943, 0.221], ["C", "2i", 0.0399, 0.7223, 0.5834], ["C", "2i", 0.0478, 0.158, 0.3789], ["C", "2i", 0.1524, 0.9908, 0.867], ["C", "2i", 0.1513, 0.4231, 0.9984], ["C", "2i", 0.1764, 0.3817, 0.8646], ["C", "2i", 0.2287, 0.807, 0.671], ["C", "2i", 0.2377, 0.2384, 0.4602], ["C", "2i", 0.2414, 0.872, 0.8287], ["C", "2i", 0.2718, 0.5733, 0.1063], ["C", "2i", 0.2874, 0.0488, 0.2562], ["C", "2i", 0.3172, 0.1138, 0.4157], ["C", "2i", 0.32, 0.4888, 0.8396], ["C", "2i", 0.3501, 0.4474, 0.6978], ["C", "2i", 0.4157, 0.6826, 0.084], ["C", "2i", 0.4388, 0.6397, 0.9497], ["H", "2i", 0.0203, 0.9538, 0.5992], ["H", "2i", 0.0303, 0.3904, 0.3974], ["H", "2i", 0.0298, 0.6791, 0.4703], ["H", "2i", 0.04, 0.3386, 0.0168], ["H", "2i", 0.1078, 0.2037, 0.1971], ["H", "2i", 0.0829, 0.2647, 0.7804], ["H", "2i", 0.1565, 0.0319, 0.9788], ["H", "2i", 0.1804, 0.7638, 0.8564], ["H", "2i", 0.2185, 0.1036, 0.8468], ["H", "2i", 0.2561, 0.0074, 0.4453], ["H", "2i", 0.2895, 0.7192, 0.6448], ["H", "2i", 0.301, 0.9139, 0.6449], ["H", "2i", 0.3095, 0.3528, 0.4444], ["H", "2i", 0.3316, 0.9493, 0.2191], ["H", "2i", 0.3591, 0.1534, 0.2277], ["H", "2i", 0.3771, 0.9365, 0.8917], ["H", "2i", 0.456, 0.1745, 0.4681], ["H", "2i", 0.4493, 0.2786, 0.0705], ["H", "2i", 0.5089, 0.7977, 0.1708], ["O", "2i", 0.108, 0.975, 0.1835], ["O", "2i", 0.2459, 0.2868, 0.6096], ["O", "2i", 0.4557, 0.548, 0.6656], ["Br", "2i", 0.2395, 0.6315, 0.2898]], "relaxed_in": "r²SCAN+rVV10", "starting_structure": "a measured one from the Crystallography Open Database"}, "values": {"filled_shells": {"C 2p": {"electrons_per_atom": 2.8, "centre_eV": -4.47, "lower_mark_eV": -9.0, "upper_mark_eV": -1.2}, "H 1s": {"electrons_per_atom": 0.7, "centre_eV": -4.7, "lower_mark_eV": -9.4, "upper_mark_eV": -1.7}, "O 2p": {"electrons_per_atom": 4.5, "centre_eV": -3.46, "lower_mark_eV": -8.0, "upper_mark_eV": -0.4}, "Br 4p": {"electrons_per_atom": 5.0, "centre_eV": -2.14, "lower_mark_eV": -5.4, "upper_mark_eV": -0.6}}, "shares_within_0.3_eV_of_the_valence_band_top_percent": {"O 2p": 45, "C 2p": 35, "Br 4p": 11, "H 1s": 8, "the rest": 2}, "shares_within_0.3_eV_of_the_conduction_band_bottom_percent": {"C 2p": 77, "O 2p": 16, "Br 4p": 2, "H 1s": 1, "the rest": 5}, "shares_of_the_highest_filled_state_percent": {"O 2p": 58, "C 2p": 27, "H 1s": 10, "Br 4p": 2, "the rest": 2}, "shares_of_the_lowest_empty_state_percent": {"C 2p": 75, "O 2p": 16, "Br 4p": 2, "H 1s": 1, "the rest": 5}}, "ground_state": {"method": "r²SCAN+rVV10", "program": "our DFT code", "energy_above_hull_meV_per_atom": 158, "magnetic_order": "none"}, "notes_on_the_results": {"notes": ["The remaining notes are on the crystal's structure and ground state.", "Its volume ends 8% smaller than in the measured structure from which it began. The calculation leaves out thermal and zero-point expansion."]}, "run_times": {"this_property": ["Our DFT code, r²SCAN+rVV10 single point with density of states (78 atoms, 48 k-points, 294-point k-mesh for the density of states): 2.6 min on 16 vCPUs (AMD EPYC)."]}}